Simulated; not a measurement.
{"formula": "NaCu2(SeO4)2(OH)2", "space_group": "C2/m", "property": "a calculation that gave no result", "of": {"calculation": "the phonons' Boltzmann equation", "settings": {"functional": "r2SCAN", "temperature": 300, "grain": 100}}, "method": {"name": "the phonons' Boltzmann equation, for the crystal as relaxed in r²SCAN", "program": "dft"}, "notes": ["The remaining notes are on the crystal's structure and ground state.", "r²SCAN can choose the wrong magnetic order, or give one to a crystal that really has none."], "caution": "The crystal's structure or ground state is in some doubt; see the notes after the results.", "structure": {"cell": {"a": 9.377, "b": 6.232, "c": 7.803, "beta": 121.88}, "sites": [["Na", "2a", 0, 0, 0], ["Cu", "4f", 0.25, 0.25, 0.5], ["H", "4i", 0.2112, 0, 0.6981], ["Se", "4i", 0.4151, 0, 0.1946], ["O", "4i", 0.1716, 0, 0.5539], ["O", "4i", 0.276, 0, 0.956], ["O", "4i", 0.3195, 0, 0.3201], ["O", "8j", 0.0364, 0.2812, 0.2493]], "relaxed_in": "r²SCAN", "starting_structure": "a calculated one from the Materials Project"}, "ground_state": {"method": "r²SCAN", "program": "dft", "energy_above_hull_meV_per_atom": 27, "magnetic_order": "antiferromagnetic"}, "notes_on_the_results": {"notes": ["The conductivity isn't settled, since in 2 of the first 2 pairs of displaced supercells the electrons settled with other magnetic moments than the crystal's at rest.", "The remaining notes are on the crystal's structure and ground state.", "In its magnetic order, a distortion strains the crystal by up to 1.2% and shifts atoms by up to 0.06 Å, which is averaged out in the structure that is given.", "Without a U, the gap in r²SCAN of a compound with moments on an open d shell can be several times too narrow."]}, "run_times": {"this_calculation": ["Drawing of randomly displaced supercells: 5 s on 4 vCPUs (AMD EPYC).", "r²SCAN single point, 4 runs (spin-polarised): from 70 s (102 atoms, 2×2×2 k-mesh) to 3.3 min (170 atoms, 6 k-points) on 16 vCPUs (AMD EPYC), summing to 9.3 min.", "Together these used 2.5 vCPU-hours."]}}